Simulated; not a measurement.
{"formula": "NbAl", "space_group": "Cmmm", "property": "plasma frequency and Fermi velocity", "method": {"name": "r²SCAN", "program": "The DFT code and BoltzTraP2 26.3.1", "known_error": "In our tests on 28 metals, its plasma frequencies missed the measured ones by 13% in the median and were mostly too high, most of all in the magnets Fe and FeSn, at 1.7 and 2.6 times the measured."}, "notes": ["The sums over the Fermi surface are at 300 K, without spin–orbit coupling. The plasma frequency is Drude's, unscreened. All electrons are taken to have one mean free path λ, which isn't calculated. Correlations that make electrons heavier are left out."], "caution": "Some of these results are doubtful; see the notes after them.", "structure": {"cell": {"a": 3.738, "b": 4.216, "c": 4.234}, "sites": [["Nb", "2a", 0, 0, 0], ["Al", "2c", 0.5, 0, 0.5]], "relaxed_in": "r²SCAN", "starting_structure": "a calculated one, made by putting other elements into a structure from the Materials Project or the Crystallography Open Database and relaxing it with the learned potential PET-OMat"}, "values": {"plasma_frequency_eV": 5.48, "rms_fermi_velocity_1e5_m_per_s": 6.74, "resistivity_times_mean_free_path_1e-16_ohm_m2": 11.8, "lowest_plasma_frequency_eV": 4.73, "highest_plasma_frequency_eV": 6.2, "resistivity_times_mean_free_path_along_best_axis_1e-16_ohm_m2": 9.99, "resistivity_times_mean_free_path_along_worst_axis_1e-16_ohm_m2": 14.6}, "ground_state": {"method": "r²SCAN", "program": "dft", "energy_above_hull_meV_per_atom": 49, "magnetic_order": "none"}, "notes_on_the_results": {"notes": ["The plasma frequency is 6.20 eV along c, 5.43 along b and 4.73 along a, with a root mean square of 5.48. On their own k-mesh, these sums have 0.42 states per eV and atom at the Fermi level.", "The resistivity times λ is 9.99 × 10⁻¹⁶ Ω m² along c, 11.7 along b and 14.6 along a, with a harmonic mean of 11.8.", "A check of the slopes at some points suggests that the interpolation makes the plasma frequency about 3% too low."]}, "run_times": {"this_property": ["r²SCAN single point with band energies, 9 runs (2 atoms, 1,372 k-points): from 6 s (bands at 320 k-points) to 20 s (bands at 3,219 k-points) on 4 vCPUs, summing to 1.7 min.", "r²SCAN single point with band energies, 3 runs (2 atoms, 1,372 k-points, bands at 4,355 k-points): 8 to 11 s each on 16 vCPUs (AMD EPYC), summing to 30 s.", "BoltzTraP2, band interpolation and Boltzmann transport, 3 runs (2 atoms, 3 bands): from 7 s (333 irreducible k-points) to 33 s (2,329 irreducible k-points) on 4 vCPUs (AMD EPYC), summing to 49 s.", "BoltzTraP2, band interpolation and Boltzmann transport, 2 runs (2 atoms, 3 bands): 2.4 min (6,437 irreducible k-points) and 13 min (13,065 irreducible k-points) on 32 vCPUs (Intel Xeon).", "Together these used 8.3 vCPU-hours."]}}